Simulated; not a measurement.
{"subject": "A step of wet etching: the Si–H bond of Si(SiH₃)₂(OH)–H, attacked in water by H₃O⁺ (hydrolysis), with 3 further water molecules", "context": "The cluster is a free molecule that stands for one site of silicon, with no lattice to hold it. The etchant is met in acid baths. Clusters and etchants are crossed systematically, so this needn't be a workable etch, and one step's rate isn't a film's etch rate.", "cluster_smiles": "O[Si:1]([SiH3])([SiH3])[H:2]", "etchant_smiles": "[OH3+:3]", "numbered_atoms": "1 is the centre, 2 leaves it, and 3 or an atom like it attacks. Protons on N, O, S and halogens are free to move, so the names are of the starting forms.", "total_charge": 1, "method": {"search": "A learned potential (OrbMol-v2), with a correction for the solvent that we fitted to DFT, searched at random for the complexes, intermediates and saddles, with protons passing directly or by way of the other molecules. It kept only paths on which the named etchant breaks the named bond, though a water may bind the centre too, and which leave the cluster's other bonds whole. So an attack by another of the molecules, on another bond or on a capping group may be faster. Most of that search ran on a quicker network that we taught to copy the potential, which then refined the lowest. All structures are closed shells, so no path by way of radicals, or of the solid's own electrons and holes, was searched.", "structures_and_vibrations": "B3LYP-D4 in PySCF, in a C-PCM continuum of water with SMD's radii (but at least 2 Å for metals), then converged the lowest candidates, followed each saddle downhill to both its ends by relaxations in short steps, and gave the vibrations, by differences of its forces. Its basis is def2-SVP on H to F, and def2-TZVP on heavier atoms without the main groups' f functions, with diffuse functions on N, chalcogens and halogens. Every structure, vibration and energy here is from DFT or beyond. ", "energies": "Final energies are single points by PySCF, in the def2-TZVPD basis with density fitting, in SMD's continuum of water at 25 °C, with SMD18's radii for Br and I and at least 2 Å for each metal. Elements past Kr have def2's scalar-relativistic core potentials, and there is no other relativity, no spin–orbit coupling and no counterpoise correction. The second continuum is C-PCM, with 1.2 times the van der Waals radii (1.32 Å for H, and at least 2.4 Å for metals) and no surface tensions. The values in a vacuum are on the same structures. There most ions with two or more negative charges don't bind their last electrons, which only the basis holds in. CCSD(T) is a composite estimate of its basis limit in a vacuum, with ωB97M-V's solvation energy added: Hartree–Fock in quadruple zeta, MP2's correlation extrapolated from triple and quadruple zeta (both by PySCF), and Psi4's DLPNO-CCSD(T) less its local MP2 in triple zeta, with its normal cut-offs, but for a tight one on pairs and looser ones on triples. The bases are jun-cc-pV(n+d)Z for H, B to F and Al to Cl, cc-pwCVnZ for the d block, and aug-cc-pwCVnZ less its highest diffuse shell for the heavier p block, with core potentials from Cu on. The d block's outer cores and the heavier p block's d shells are correlated, and other cores are frozen. On 14 small reactions of ours, the local approximation was 0.014 eV (0.6% of their mean size) from canonical CCSD(T) on average, and at most 0.04 eV (3%), and bound every complex a little too weakly.", "charges_and_bond_orders": "Charges, Wiberg's bond orders (both in intrinsic atomic orbitals) and frontier levels are ωB97M-V's in SMD. Atoms are numbered by their lines in that point's own structure, and angles are in degrees.", "free_energies": "A free energy adds to each method's energy the zero-point and thermal terms of a rigid rotor and harmonic oscillator, with Grimme's free-rotor entropy for soft modes, at 1 mol/L. Each state is the lowest arrangement that was found for it, with no symmetry number or entropy of conformers, so values are for one bond. Changes of conformer and of hydrogen bonds, the moves of protons away from an intermediate's centre or within the reactants' and products' complexes, and a metal's uptake of water are all taken to be fast.", "barriers_and_rates": "The barrier is the largest rise in free energy along the path, from the separate reactants, their complex, or any intermediate that is reached before that rise's top. B3LYP-D4, with estimated thermal terms, judges which minima off the path are so reached. But where such a minimum seemed deep enough to raise the barrier, and its way in lay within about 30 kJ/mol of that top, ωB97M-V at 25 °C settles it for all methods. Every method's barrier is along the path that is lowest by ωB97M-V, which needn't be its own lowest. Rates are Eyring's, with no tunnelling or recrossing. The continuum is that of pure water at 25 °C at every temperature, which is a rough stand-in for a hot or concentrated bath, and its own entropy is counted in the energy. Bringing molecules together costs a gas's entropy here, so a barrier from the separate reactants probably grows too fast with temperature, by roughly 15 kJ/mol in 100 K, and these rates give no reliable activation energy."}, "known_errors": "These calculations missed their check against measurements, in every method. On 31 measured rates of molecules in water, ωB97M-V's barriers are 13 kJ/mol (17%) off on average, which is over a hundredfold in rate. It orders 49 of 53 clearly different pairs of molecules' rates rightly, but its differences are about as far off as the measured ones are large. Against 19 etch rates of Si, Ge and their compounds, each taken as one site's barrier, it's 27 kJ/mol (30%) off, and orders only 16 of 21 clear pairs rightly, so it doesn't predict selectivities. Its 22 activation energies are 30 kJ/mol (51%) too low on average. No molecule tested an oxidation, fluoride's attack on Si, or any bond of Si or Ge but Si–O, and nothing tested HfO₂, ZrO₂, a low-k film or any III–V compound but AlN. For Si–Si and Si–H bonds, ωB97M-V's barriers are 4 kJ/mol (5%) off on average against five etch rates of silicon, in baths with no oxidant. H₃O⁺ has to stay beside the bond, and one of its own few waters attacks, so its barrier is probably higher than in a bath. Water's own path also runs in such a bath, so a barrier above water's doesn't mean that this etchant slows the step. In our own tests, three new searches in place of the one, with an earlier and less thorough way of following them up, moved 102 barriers by 4 kJ/mol (6%) on average, 13 of them by over 10, and by at most 26. Converging and vibrating the structures again in a triple-zeta basis on every atom moved 21 smaller cases' barriers by 1.2 kJ/mol (1.4%) on average, and by at most 4. The forces leave out the grid's response. Adding it, on a finer grid, moved 34 structures' free energies by 0.3 kJ/mol on average (0.4% of a typical barrier), and by at most 3.", "separate_reactants": {"about": "The zero of every level is the cluster alone at 1 mol/L, and the etchant together with its waters at 1 mol/L, each in the continuum.", "cluster": {"centre": "Si2", "centre's_charge": 0.7, "centre's_neighbours": [{"atoms": "Si2–H6", "group": "H, which leaves", "length_ang": 1.486, "bond_order": 0.93, "charge": -0.14}, {"atoms": "Si2–O1", "group": "OH", "length_ang": 1.676, "bond_order": 0.74, "charge": -0.91, "hydrogen_bonds_accepted": 0, "angle_from_the_leaving_atom": 104}, {"atoms": "Si2–Si3", "group": "SiH₃", "length_ang": 2.355, "bond_order": 0.96, "charge": 0.35, "angle_from_the_leaving_atom": 110}, {"atoms": "Si2–Si4", "group": "SiH₃", "length_ang": 2.355, "bond_order": 0.96, "charge": 0.35, "angle_from_the_leaving_atom": 109}], "highest_filled_eV": -9.28, "lowest_empty_eV": 0.769}, "etchant_with_its_waters": {"molecules": "H₃O⁺ + 3 H₂O", "highest_filled_eV": -12.24, "imaginary_modes_counted_as_real_per_cm": ["30i"]}}, "mechanism": "direct: no adduct of the new group was found to lie on the path", "lowest_path_found": [{"point": "the reactants' complex", "molecules": "Si₃H₈O + H₃O⁺ + 3 H₂O", "energy_without_thermal_terms_by_ωB97M-V_kJ_per_mol": -33.0, "centre": "Si2", "centre's_charge": 0.67, "centre's_neighbours": [{"atoms": "Si2–H5", "group": "H, which leaves", "length_ang": 1.49, "bond_order": 0.92, "charge": -0.14}, {"atoms": "Si2–O1", "group": "OH", "length_ang": 1.684, "bond_order": 0.72, "charge": -0.87, "hydrogen_bonds_accepted": 1, "angle_from_the_leaving_atom": 109}, {"atoms": "Si2–Si3", "group": "SiH₃", "length_ang": 2.354, "bond_order": 0.96, "charge": 0.36, "angle_from_the_leaving_atom": 109}, {"atoms": "Si2–Si4", "group": "SiH₃", "length_ang": 2.348, "bond_order": 0.98, "charge": 0.38, "angle_from_the_leaving_atom": 110}]}, {"point": "saddle 1", "what": "Between the two ends of its descents, Si2–O9 forms, Si2–H5 breaks, H23 moves from O8 to H5 and H25 moves from O9 to O6.", "unstable_mode_per_cm": "821i", "that_mode_mostly_changes": ["O8–H23", "H5–H23"], "free_energy_at_25_C_kJ_per_mol": {"ωB97M-V": 115.4, "PBE0-D3(BJ)": 108.3, "r²SCAN-D4": 98.3, "LC-ωPBE-D3(BJ)": 117.6, "CCSD(T)": 125.0, "ωB97M-V in C-PCM": 118.5}, "energy_without_thermal_terms_by_ωB97M-V_kJ_per_mol": 64.3, "centre": "Si2", "centre's_charge": 0.9, "centre's_neighbours": [{"atoms": "Si2–H5", "group": "H, which leaves", "length_ang": 1.739, "bond_order": 0.38, "charge": -0.25}, {"atoms": "Si2–O1", "group": "OH", "length_ang": 1.658, "bond_order": 0.76, "charge": -0.91, "hydrogen_bonds_accepted": 0, "angle_from_the_leaving_atom": 94}, {"atoms": "Si2–Si3", "group": "SiH₃", "length_ang": 2.347, "bond_order": 0.93, "charge": 0.35, "angle_from_the_leaving_atom": 85}, {"atoms": "Si2–Si4", "group": "SiH₃", "length_ang": 2.347, "bond_order": 0.93, "charge": 0.37, "angle_from_the_leaving_atom": 81}, {"atoms": "Si2–O9", "group": "OH₂", "length_ang": 1.929, "bond_order": 0.37, "charge": -0.7, "hydrogen_bonds_accepted": 0, "angle_from_the_leaving_atom": 175}], "other_changing_bonds": [{"atoms": "H5–H23", "length_ang": 0.994, "bond_order": 0.39}, {"atoms": "O6–H25", "length_ang": 1.557, "bond_order": 0.17}, {"atoms": "O8–H23", "length_ang": 1.244, "bond_order": 0.41}, {"atoms": "O9–H25", "length_ang": 1.02, "bond_order": 0.66}]}, {"point": "the products' complex", "molecules": "Si₃H₈O₂ + H₃O⁺ + H₂ + 2 H₂O", "energy_without_thermal_terms_by_ωB97M-V_kJ_per_mol": -73.1, "centre": "Si2", "centre's_charge": 1.04, "centre's_neighbours": [{"atoms": "Si2–H5", "group": "H₂, which leaves", "length_ang": 3.831, "bond_order": 0, "charge": -0.01}, {"atoms": "Si2–O1", "group": "OH", "length_ang": 1.672, "bond_order": 0.73, "charge": -0.86, "hydrogen_bonds_accepted": 1}, {"atoms": "Si2–Si3", "group": "SiH₃", "length_ang": 2.357, "bond_order": 0.94, "charge": 0.34}, {"atoms": "Si2–Si4", "group": "SiH₃", "length_ang": 2.349, "bond_order": 0.95, "charge": 0.37}, {"atoms": "Si2–O7", "group": "OH", "length_ang": 1.673, "bond_order": 0.73, "charge": -0.86, "hydrogen_bonds_accepted": 1}]}], "barrier": {"that_range_as_percent_of_ωB97M-V's_barrier": 23, "by_ωB97M-V_it_runs": "from the separate reactants to saddle 1", "its_parts_by_ωB97M-V_kJ_per_mol": {"energy_in_a_vacuum": 41.1, "the_continuum": 23.2, "zero_point_energy": -2.5, "thermal_enthalpy": -1.6, "minus_T_times_entropy": 55.2}, "the_same_rise_by_the_structures'_B3LYP-D4_kJ_per_mol": 121.0}, "rates": [{"celsius": 25, "barrier_by_ωB97M-V_kJ_per_mol": 115.4, "log10_of_the_rate_per_second_with_1_mol_per_L_of_etchant": {"ωB97M-V": -7.4, "PBE0-D3(BJ)": -6.2, "r²SCAN-D4": -4.4, "LC-ωPBE-D3(BJ)": -7.8, "CCSD(T)": -9.1, "ωB97M-V in C-PCM": -8.0}, "log10_of_the_dilute_rate_constant_from_the_separate_reactants_by_ωB97M-V_L_per_mol_s": -7.4}, {"celsius": 80, "barrier_by_ωB97M-V_kJ_per_mol": 125.6, "log10_of_the_rate_per_second_with_1_mol_per_L_of_etchant": {"ωB97M-V": -5.7, "PBE0-D3(BJ)": -4.7, "r²SCAN-D4": -3.2, "LC-ωPBE-D3(BJ)": -6.0, "CCSD(T)": -7.1, "ωB97M-V in C-PCM": -6.2}}, {"celsius": 160, "barrier_by_ωB97M-V_kJ_per_mol": 140.3, "log10_of_the_rate_per_second_with_1_mol_per_L_of_etchant": {"ωB97M-V": -4.0, "PBE0-D3(BJ)": -3.1, "r²SCAN-D4": -1.9, "LC-ωPBE-D3(BJ)": -4.2, "CCSD(T)": -5.1, "ωB97M-V in C-PCM": -4.3}}], "net_reaction": {"about": "That bond's reaction with the neutral reagent, between separate molecules in the continuum with no explicit water, each at 1 mol/L but for water, which is pure. Against eight measured equilibria, ωB97M-V's net reactions are 28 kJ/mol (109%) too favourable for the four in which HF replaces a borate's OH, and 6 (47%) off on average for the rest.", "smiles": "O + O[SiH]([SiH3])[SiH3] >> O[Si](O)([SiH3])[SiH3] + [H][H]", "free_energy_at_25_C_kJ_per_mol": {"ωB97M-V": -73.5, "PBE0-D3(BJ)": -64.8, "r²SCAN-D4": -76.7, "LC-ωPBE-D3(BJ)": -69.2, "CCSD(T)": -71.4, "ωB97M-V in C-PCM": -81.1}, "energy_without_thermal_terms_by_ωB97M-V_kJ_per_mol": -62.2}, "starts_in_the_search": 9232, "series": ["Si–H, with OH or SiH₃ on the centre, in which what changes is the number of SiH₃ groups on the centre", "M(OH)–H with two M′H₃ groups, in which what changes is the elements M and M′", "Si(SiH₃)(OH)R–H, in which what changes is the group R on the centre", "Si(SiH₃)₂(OH)–H with each etchant"], "structures_ang": {"the separate cluster": ["O -0.884 -1.201 -1.616", "Si -0.354 0.138 -0.758", "Si -1.498 0.364 1.288", "Si 1.972 0.069 -0.392", "H -0.777 -2.074 -1.207", "H -0.682 1.289 -1.640", "H -1.045 1.600 1.982", "H -2.969 0.446 1.080", "H -1.213 -0.800 2.169", "H 2.719 -0.046 -1.674", "H 2.406 1.311 0.303", "H 2.326 -1.096 0.463"], "the reactants' complex": ["O 0.580 0.336 -1.266", "Si 1.833 -0.512 -0.526", "Si 1.795 -0.101 1.791", "Si 1.493 -2.780 -1.026", "H 3.133 -0.053 -1.090", "O -2.385 2.206 -0.022", "O -1.935 -0.164 -0.841", "O 0.239 2.920 -0.559", "O -2.102 -1.845 1.105", "H -0.948 -0.069 -1.057", "H 2.954 -0.752 2.457", "H 0.541 -0.645 2.380", "H 1.842 1.361 2.065", "H 1.488 -3.008 -2.496", "H 2.588 -3.581 -0.417", "H 0.195 -3.238 -0.467", "H -1.500 2.605 -0.201", "H -3.016 2.714 -0.556", "H -2.910 -1.729 1.631", "H -2.015 -0.819 -0.058", "H -2.210 0.776 -0.508", "H 0.765 3.164 0.221", "H 0.525 1.311 -1.073", "H 0.424 3.609 -1.217", "H -1.372 -1.707 1.731"], "saddle 1": ["O -1.085 -0.047 1.227", "Si -0.199 -0.251 -0.160", "Si 0.303 1.630 -1.471", "Si 0.868 -2.290 -0.624", "H 1.325 0.068 0.615", "O -1.633 -1.129 -3.552", "O -0.183 1.134 3.609", "O 2.067 1.365 2.280", "O -1.852 -0.757 -1.015", "H -0.681 0.347 2.029", "H -0.665 1.873 -2.574", "H 0.338 2.840 -0.606", "H 1.657 1.445 -2.061", "H 1.097 -3.016 0.655", "H 0.111 -3.184 -1.541", "H 2.191 -1.993 -1.234", "H -2.108 -1.905 -3.891", "H 1.287 1.331 2.915", "H -1.951 -0.383 -4.086", "H -0.213 0.577 4.404", "H -0.659 1.948 3.843", "H 2.801 0.888 2.708", "H 1.668 0.650 1.344", "H -2.648 -0.243 -0.789", "H -1.835 -0.900 -2.025"], "the products' complex": ["O 0.523 1.564 0.015", "Si 0.765 0.351 1.141", "Si 1.738 1.255 3.089", "Si 2.018 -1.293 0.026", "H -2.554 1.203 -0.572", "O -1.183 -1.265 -2.573", "O -0.688 -0.382 1.526", "O -0.194 1.038 -2.561", "O -2.115 -1.814 -0.315", "H 0.191 2.430 0.301", "H 1.960 0.177 4.088", "H 3.042 1.884 2.755", "H 0.840 2.284 3.678", "H 2.332 -2.396 0.970", "H 3.290 -0.699 -0.462", "H 1.262 -1.841 -1.128", "H -0.472 -1.910 -2.743", "H -0.744 -0.305 -2.566", "H -1.578 -1.480 -1.618", "H -1.647 -1.290 0.382", "H -1.278 0.031 2.178", "H 0.093 1.271 -1.642", "H 0.607 1.085 -3.107", "H -3.050 -1.560 -0.252", "H -3.158 1.662 -0.612"]}, "run_times": ["search by a learned potential (OrbMol-v2) plus a model of solvation (25 atoms): 779 s on 32 vCPUs (AMD EPYC).", "convergence of saddles, with the descents to their ends, by B3LYP-D4 in C-PCM water, in PySCF (25 atoms): 711 s on 8 vCPUs (AMD EPYC).", "relaxation of the lowest candidates by B3LYP-D4 in C-PCM water, in PySCF, 2 runs (25 atoms): 405 to 534 s each on 8 vCPUs (AMD EPYC, Intel Xeon).", "vibrations by B3LYP-D4 in C-PCM water, in PySCF, 3 runs (25 atoms): 516 to 702 s each on 16 vCPUs (Intel Xeon).", "search by a learned potential (OrbMol-v2) plus a model of solvation, 3 runs (12 to 13 atoms): 17 to 310 s each on 16 vCPUs (AMD EPYC).", "relaxation of the lowest candidates by B3LYP-D4 in C-PCM water, in PySCF, 5 runs (2 to 13 atoms): 12 to 125 s each on 4 vCPUs (AMD EPYC).", "vibrations by B3LYP-D4 in C-PCM water, in PySCF, 5 runs (2 to 13 atoms): 4 to 368 s each on 4 vCPUs (AMD EPYC, Intel Xeon).", "search by a learned potential (OrbMol-v2) plus a model of solvation, 2 runs (2 to 3 atoms): 10 to 13 s each on 4 vCPUs (AMD EPYC).", "def2-TZVPD single points in PySCF, in four functionals in SMD water, and in ωB97M-V also in C-PCM and a vacuum, 8 runs (2 to 25 atoms): 5 to 571 s each on 4 vCPUs (AMD EPYC)."]}